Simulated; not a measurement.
{"formula": "Hf7ZrO16", "space_group": "P1", "property": "point defect", "of": {"defect": "Al on Hf's site", "site": ["Hf", "1a", 0.5324, 0.0313, 0.5646]}, "method": {"name": "r²SCAN supercell at one k-point, searched from several starting structures in PBEsol, relaxed in VASP, given its energies by single points in our DFT code, corrected for its size, and set against HSE06's band edges", "program": "VASP 6.6.1 for the supercells' structures, with our DFT code for their energies, our DFT code for the band edges and the permittivity, and pydefect 0.10.1 for the correction", "known_error": "Twenty-four acceptors' levels were 0.26 eV from measured ones on average, and mostly too deep; formation energies were 0.5 eV off for Schottky and Frenkel pairs, nearly all in halides, and a like calculation of neutral oxygen vacancies was 0.8 eV off. All those tests but the oxygen vacancies' had VASP's energies for the supercells, and not our DFT code's. The cells weren't relaxed again in our DFT code, which would usually change the energies only slightly. A capture's relaxation and emission peak are more sensitive to that."}, "notes": ["This Al has no valence electron left to give once the defect's charge is −1, so at +1 the further holes are on the host's atoms, some of which may have formed a new bond. Only the nearest neighbours are listed, so longer bonds may be left out. HSE06 often makes so wide a gap too narrow, by a few tenths of an eV or, in the widest, by over 2 eV, so levels may lie further from one edge or both than is given, and one just inside the true gap may be missed. The edges' error also passes into the formation energies of charged states, and of those with a shallow or localised carrier.", "The remaining notes are on the crystal's structure and ground state.", "The gap in r²SCAN is typically 20 to 30% too narrow, by our tests."], "structure": {"cell": {"a": 7.137, "b": 7.146, "c": 7.276, "alpha": 119.25, "beta": 119.16, "gamma": 90.33}, "sites": [["Hf", "1a", 0, 0, 0], ["Hf", "1a", 0.0167, 0.0165, 0.4999], ["Hf", "1a", 0.0326, 0.5323, 0.5653], ["Hf", "1a", 0.0493, 0.5493, 0.065], ["Hf", "1a", 0.4997, 0.4991, 0.0001], ["Hf", "1a", 0.5324, 0.0313, 0.5646], ["Hf", "1a", 0.5497, 0.0486, 0.0646], ["Zr", "1a", 0.5174, 0.5161, 0.5013], ["O", "1a", 0.0004, 0.8604, 0.6645], ["O", "1a", 0.1216, 0.3709, 0.7642], ["O", "1a", 0.1782, 0.928, 0.3012], ["O", "1a", 0.1861, 0.5481, 0.398], ["O", "1a", 0.3207, 0.1787, 0.1639], ["O", "1a", 0.3693, 0.7268, 0.8975], ["O", "1a", 0.389, 0.1384, 0.8005], ["O", "1a", 0.4096, 0.6602, 0.2634], ["O", "1a", 0.5011, 0.359, 0.6654], ["O", "1a", 0.6224, 0.8726, 0.7653], ["O", "1a", 0.6784, 0.4272, 0.2992], ["O", "1a", 0.6877, 0.0481, 0.3991], ["O", "1a", 0.8202, 0.6811, 0.1643], ["O", "1a", 0.8688, 0.2279, 0.8988], ["O", "1a", 0.8918, 0.6402, 0.802], ["O", "1a", 0.9104, 0.1598, 0.2646]], "relaxed_in": "r²SCAN", "starting_structure": "an ordered model of a disordered alloy, made by putting other elements into a structure from the Materials Project or the Crystallography Open Database and relaxing it with the learned potential PET-OMat"}, "values": {"host_band_gap_eV": 5.91, "stable_charges": [1, -1], "transition_levels": [{"charges": "+1/-1", "above_valence_band_eV": 1.15, "below_conduction_band_eV": 4.76}], "formation_energy_with_fermi_level_at_valence_band_top_eV": {"+1": null, "0": 2.67, "-1": 3.71}, "formation_energy_with_fermi_level_in_mid_gap_eV": 0.76, "growth_for_these_energies": {"favours_the_defect": "most", "chemical_potentials_from_elements_at_0_K_eV": {"Al": -6.62, "Hf": -9.21}, "in_equilibrium_with": ["the phases into which the crystal would decompose, in its place", "O₂ gas at 1000 K and 1 bar", "solid ZrO₂ from the Materials Project", "solid Al₂O₃ from the Materials Project"]}, "capture_of_a_carrier": {"charge_before": 0, "captures": "electron", "zero_phonon_line_eV": 4.87, "relaxation_energy_eV": null, "mean_phonon_energy_meV": null, "huang_rhys_factor": null, "classical_barrier_to_nonradiative_capture_eV": null, "emission_peak_if_radiative_eV": null, "emission_width_at_300_K_eV": null}}, "ground_state": {"method": "r²SCAN", "program": "our DFT code", "energy_above_hull_meV_per_atom": 20, "magnetic_order": "none"}, "notes_on_the_results": {"notes": ["Charges from +1 to −1 were calculated, in a supercell of 96 atoms whose images lie 10.1 Å apart. There, at one mean-value k-point, away from Γ, VASP relaxed ten defect structures with PBEsol, and then, with r²SCAN, the best at each charge that the defect held. A relaxation stops, often at its first step in the second functional, once it is predicted to gain under 4 meV more in the first or 8 meV in the second, and that gain is counted. One that runs out of steps may have up to 50 meV left. The size correction (after Kumagai and Oba) uses a static permittivity of 20 to 24 by axis. Of three sites it is on the one that is lowest at a charge of −1, by 0.01 and 0.03 eV in PBEsol. Its other charges were started only there, and on another site its levels may differ. Of the seven sites that Hf has, only three were calculated.", "Aligned by the mean electrostatic potential, HSE06's valence-band top lies 0.72 eV below r²SCAN's, and its conduction-band bottom 0.45 eV above r²SCAN's, whose gap is 4.74 eV with the supercell's settings. These values leave out spin–orbit coupling, which narrows the ground state's gap by 0.04 eV. Unless it is said below, a deep level stays put while those edges move, so its depth changes by that edge's shift.", "The formation energies and levels are from single points in our DFT code with r²SCAN, at the same k-point, on the structures that VASP relaxed: the perfect cell's and the defect's at charges of +1, 0 and −1. The elements' energies are our DFT code's too, as the chemical potentials are. The structures, the spins, the orbitals that decide which states count and the relaxation that follows a capture are VASP's. So are r²SCAN's own gap and band edges above, and the energy by which the perfect crystal traps a carrier, which therefore compares only roughly with the energies here.", "The level (+1/−1) takes more than one electron at once (negative U), and there the charge 0 lies 0.11 eV higher.", "At a charge of −1, it has 6 O at 1.90 to 2.15 Å, where Hf had 7 O at 2.03 to 2.24 Å. At a charge of +1, it has 6 O at 1.83 to 2.26 Å, where Hf had 7 O at 2.03 to 2.24 Å, and lies 0.4 Å off the site, and one O atom has moved 1.0 Å off its site.", "These energies put the crystal 20 meV per atom above its competing phases of other formulas, which is within the functional's error, so it is taken as level with them, which narrows the chemical potentials' range or fixes them.", "At a charge of 0 the defect can capture an electron from the conduction-band bottom, which frees 4.87 eV. The energy that the atoms then give to phonons is too sensitive to the small forces that were left on the initial structure, so it isn't given, and nor is what follows from it. Any error in HSE06's gap passes into these energies. This capture is at the level (0/−1), 1.04 eV above the valence-band top and 4.87 eV below the conduction-band bottom. That isn't among the levels above, since the state at a charge of 0 misses being stable by 0.11 eV where it comes nearest. In that state, with one unpaired electron and 81% of the atoms' spin on two O, it has 6 O at 1.91 to 2.02 Å, where Hf had 7 O at 2.03 to 2.24 Å, and lies 0.3 Å off the site. The electron is taken from its band's edge, though by this method it first traps itself in this crystal, by 0.57 eV, which would lower the zero-phonon line by as much.", "O₂ is taken as no richer than at 1000 K and 1 bar, and all else is at 0 K. With the Fermi level less than 2.20 eV below the conduction-band bottom its energy is below zero, so it would form until it had pushed the Fermi level back.", "With two or more holes, this defect may have a lower structure than the search found, since two O atoms can then bond, and not every pair was tried. So the values that this is likeliest to change aren't given, and the others are for the structures that were found."]}, "run_times": {"this_property": ["Our DFT code, r²SCAN single point (24 atoms, 48 k-points): 9 s on 16 vCPUs (AMD EPYC).", "Our DFT code, r²SCAN single point, 4 runs (96 atoms, 1 k-point): from 29 s to 2.6 min (spin-polarised) on 4 vCPUs (Intel Xeon), summing to 4.7 min.", "Our DFT code, HSE06 single point with band energies (24 atoms, 3×3×3 k-mesh, bands at 3 k-points): 2.9 min on 16 vCPUs (AMD EPYC).", "Our DFT code, r²SCAN single point with band energies (24 atoms, 4×4×4 k-mesh, bands at 4 k-points): 17 s on 16 vCPUs (AMD EPYC).", "Our DFT code, r²SCAN DFPT Γ-point phonons, permittivity and Born charges with their ground state (24 atoms, 48 k-points, 48-point k-mesh for the density and further k-points of its own for the field's response): 2.4 min on 16 vCPUs (AMD EPYC).", "pydefect, finite-size charge corrections, 11 runs: 2 s each on 4 vCPUs (Intel Xeon), summing to 22 s.", "Its runs, timed or not, include those on the perfect crystal, and any on an element, but not those behind its hull of competing phases."]}}